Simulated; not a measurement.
{"formula": "Fe2RhPt2", "space_group": "C2/m", "property": "electric field gradients and quadrupole couplings", "method": {"name": "r²SCAN", "program": "dft", "known_error": "These runs use the DFT code's usual PAW data, as the ground state did."}, "notes": ["The gradients are for atoms at rest. Vzz is the tensor's principal value of largest size.", "Spin–orbit coupling is left out, which can move the gradients at and beside Pt. In our tests it moved some heavy elements' by next to nothing, and Bi's in Bi₂Se₃ by over half.", "We haven't compared a gradient at Pt with measurement, so the known error doesn't cover it.", "The gradients are those of the magnetic state, whose order, uneven filling of the orbitals or slight distortion can give a site a gradient or an asymmetry that the structure's symmetry forbids. Where it makes a site's atoms differ, the largest is given.", "The remaining notes are on the crystal's structure and ground state.", "r²SCAN puts the magnetic metals Cr, Fe and Co too low in energy beside many of their compounds, so one that has been made can seem unstable, most of all where that element is among its competing phases.", "The magnetic orders were compared without spin–orbit coupling, which is strong on Rh, and can change which is lowest.", "r²SCAN can give a metal moments that are too large, or that the real one lacks, and can choose the wrong order."], "caution": "Some of these results are doubtful; see the notes after them.", "values": {"sites": {"Fe": {"Vzz_1e21_V_per_m2": -2.16, "asymmetry": 0.54}, "Rh": {"Vzz_1e21_V_per_m2": -3.99, "asymmetry": 0.88}, "Pt": {"Vzz_1e21_V_per_m2": -4.85, "asymmetry": 0.57, "Vzz_axis": "at 65° to its shortest bond (to Fe)"}}}, "structure": {"cell": {"a": 8.324, "b": 3.894, "c": 5.772, "beta": 131.4}, "sites": [["Fe", "4i", 0.4121, 0, 0.2122], ["Rh", "2a", 0, 0, 0], ["Pt", "4i", 0.2045, 0, 0.6201]], "relaxed_in": "r²SCAN", "starting_structure": "a calculated one from the Alexandria database"}, "ground_state": {"method": "r²SCAN", "program": "dft", "energy_above_hull_meV_per_atom": 46, "magnetic_order": "ferromagnetic"}, "notes_on_the_results": {"notes": ["By Löwdin's projections in the DFT code, Pt's d orbitals hold 9.04 electrons, and dxy + dx²−y² − (dxz + dyz)/2 − dz² is −0.01, with z along the axis of Vzz. These counts move charge from anions to cations, so they compare only between sites with like neighbours, and to about 0.03 electron. A positive imbalance makes Vzz more positive, but uneven p orbitals, which aren't counted, often outweigh it.", "The gradient at Pt is what is left of large parts that cancel.", "At Fe and Rh, a coarser mesh of k-points may change the gradient by up to a quarter, or by 0.04 × 10²¹ V/m² where it is small.", "Where the asymmetry is near 1, Vzz's sign and axis say little."]}, "run_times": {"this_property": ["r²SCAN single point with electric field gradients (5 atoms, 5,808 k-points, spin-polarised): 73 s on 16 vCPUs (Intel Xeon).", "r²SCAN single point with electric field gradients on a coarser k-mesh as a check (5 atoms, 2,640 k-points, spin-polarised): 59 s on 16 vCPUs (Intel Xeon).", "r²SCAN single point (5 atoms, 1,296 k-points, spin-polarised): 46 s on 16 vCPUs (AMD EPYC).", "Together these used 47 vCPU-minutes."]}}